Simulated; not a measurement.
{"formula": "Tl3AcNp2Te6", "space_group": "C2/m", "property": "electric field gradients and quadrupole couplings", "method": {"name": "r²SCAN+rVV10", "program": "dft", "known_error": "In our tests on 74 crystals, none a known magnet or with a U, 83 quadrupole couplings lay typically 10% from the measured ones, but small ones can be far off, and in four salts with nearly degenerate d orbitals Fe's Mössbauer splittings were mostly 1.6 to 3 times too large."}, "notes": ["The gradients are for atoms at rest. Vzz is the tensor's principal value of largest size. A site's number counts its element's sites in the structure's order.", "Spin–orbit coupling is left out, which can move the gradients at and beside Tl, Np and Te. In our tests it moved some heavy elements' by next to nothing, and Bi's in Bi₂Se₃ by over half.", "We haven't compared a gradient at Tl1, Tl2 and Ac with measurement, so the known error doesn't cover it.", "The gradients are those of the magnetic state, whose order, uneven filling of the orbitals or slight distortion can give a site a gradient or an asymmetry that the structure's symmetry forbids. Where it makes a site's atoms differ, the largest is given.", "The remaining notes are on the crystal's structure and ground state.", "A partly filled 5f shell has several states in r²SCAN, and a calculation can end in one that is up to 0.1 eV per atom above the lowest, with another gap and another ranking of the magnetic orders.", "The ground state's moments on neptunium are the spins alone, without the orbital moments that spin–orbit coupling brings. The real moments on neptunium, and their order, may be quite different, or they may vanish.", "The ground state leaves out spin–orbit coupling, which may narrow or close its gap.", "With moments on an open 5f shell, the gap in r²SCAN+rVV10 was typically one to two thirds of HSE06's in our tests, both without spin–orbit coupling, which may narrow them.", "r²SCAN+rVV10 can choose the wrong magnetic order, or give one to a crystal that really has none."], "caution": "Some of these results are doubtful; see the notes after them.", "values": {"sites": {"Tl1": {"Vzz_1e21_V_per_m2": -5.49, "asymmetry": 0.27}, "Tl2": {"Vzz_1e21_V_per_m2": 2.32, "asymmetry": 0.99}, "Ac": {"Vzz_1e21_V_per_m2": 5.28, "asymmetry": 0.22, "Vzz_axis": "at 61° to its shortest bond (to Te)"}, "Np": {"Vzz_1e21_V_per_m2": null}, "Te1": {"Vzz_1e21_V_per_m2": 3.65, "asymmetry": 0.17}, "Te2": {"Vzz_1e21_V_per_m2": 3.23, "asymmetry": 0.08}}}, "structure": {"cell": {"a": 7.987, "b": 13.84, "c": 8.488, "beta": 108.35}, "sites": [["Tl", "2a", 0, 0, 0], ["Tl", "4g", 0, 0.3372, 0], ["Ac", "2d", 0, 0.5, 0.5], ["Np", "4h", 0, 0.1674, 0.5], ["Te", "4i", 0.2265, 0, 0.7218], ["Te", "8j", 0.2487, 0.327, 0.7261]], "relaxed_in": "r²SCAN+rVV10", "starting_structure": "a calculated one from the Alexandria database"}, "ground_state": {"method": "r²SCAN+rVV10", "program": "dft", "energy_above_hull_meV_per_atom": 11, "magnetic_order": "ferromagnetic", "kind_of_order_is_decided_in_this_method": false}, "notes_on_the_results": {"notes": ["In 10²¹ V/m², Vzz comes out as −2.4 (asymmetry 0.17) at Np. That isn't given as a value, since the f shell may be partly filled, and this calculation can't be relied on for which of its orbitals are filled.", "Where the asymmetry is near 1, Vzz's sign and axis say little.", "The remaining notes are on the crystal's structure and ground state.", "The magnetic order is undecided, since the lowest states are too close to rank with confidence.", "The gap depends on the order: in r²SCAN+rVV10 and on the same k-points, another state, with opposed spins and no net moment, has a gap that is 0.25 eV wider."]}, "run_times": {"this_property": ["r²SCAN+rVV10 single point with electric field gradients (12 atoms, 96 k-points, spin-polarised): 3.3 min on 16 vCPUs (Intel Xeon)."]}}